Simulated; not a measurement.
{"formula": "CuInTeS", "space_group": "R3m", "property": "Seebeck coefficient against doping and temperature", "of": {"carriers": "holes"}, "method": {"name": "Boltzmann equation at a constant relaxation time, on r²SCAN's bands with spin–orbit coupling and without rVV10", "program": "The DFT code and BoltzTraP2 26.3.1", "known_error": "In our tests on six undoped semimetals at 300 K, it had the wrong sign in four, and missed the measured coefficients by 9 to 177 μV/K. In later tests with the DFT code on ScAs and WSi₂, whose bands overlap by over 1 eV, it had the right signs, and missed their small coefficients by up to 7 μV/K. Our only test on a doped crystal whose bands overlap by over 0.1 eV in r²SCAN was Cu₃SbSe₄, which is really a semiconductor, and there it missed measured coefficients by up to 340 μV/K."}, "notes": ["BoltzTraP2 interpolated the bands from 699 k-points that symmetry leaves distinct, and misses further points near the edges by about 6 meV.", "Each mass is that of one parabolic band with as many holes and the same conductivity or Seebeck coefficient. Those are of the holes alone, and count the undoped crystal's own among them.", "The values without an axis are for grains of all orientations side by side.", "While one sign of carrier conducts, the coefficient depends on how the relaxation time changes with energy, and not on its length. The second set of values has scattering in proportion to the density of states, which in doped crystals missed measurements by more, nearly always falling short, and sometimes had the wrong sign. Among undoped semimetals it had the measured sign in CoSi, NbP, NbAs, TaAs and ScAs, but on r²SCAN's bands not in Fe₂VAl.", "Doping only moves the Fermi level in the static crystal's bands, which is crude at 10²¹ per cm³. Phonon drag and polarons are left out, and whether the crystal can be so doped or so heated isn't calculated.", "The remaining notes are on the crystal's structure and ground state.", "r²SCAN+rVV10 puts Cu's and Ag's filled d levels too high, so such a compound's gap is typically 0.6 to 1.1 eV too narrow, and can close."], "caution": "Some of these results are doubtful; see the notes after them.", "structure": {"cell": {"a": 4.188, "c": 20.178}, "sites": [["Cu", "3a", 0, 0, 0], ["In", "3a", 0, 0, 0.4963], ["Te", "3a", 0, 0, 0.6319], ["S", "3a", 0, 0, 0.114]], "relaxed_in": "r²SCAN+rVV10", "starting_structure": "a calculated one from the Alexandria database"}, "values": {"net_doping_per_cm3": [1e+18, 1e+19, 1e+20, 1e+21], "seebeck_coefficient_microvolt_per_K": {"300 K": [-13, -13, -12, 13], "600 K": [-30, -29, -26, 21], "900 K": [-36, -36, -32, 21]}, "seebeck_coefficient_with_scattering_by_density_of_states_microvolt_per_K": {"300 K": [-5, -5, -2, 5], "600 K": [-9, -8, -6, 14], "900 K": [-12, -12, -9, 18]}, "seebeck_coefficient_by_axis_microvolt_per_K": {"a": {"300 K": [-6, -6, -6, 16], "600 K": [-17, -16, -13, 29], "900 K": [-18, -17, -13, 34]}, "c": {"300 K": [-40, -40, -40, -8], "600 K": [-80, -80, -79, -35], "900 K": [-105, -105, -104, -67]}}, "conductivity_over_relaxation_time_1e18_per_ohm_m_s": {"300 K": [46, 46, 45, 41], "600 K": [49, 49, 48, 46], "900 K": [55, 55, 54, 52]}, "conductivity_over_relaxation_time_by_axis_1e18_per_ohm_m_s": {"a": {"300 K": [55, 55, 54, 54], "600 K": [58, 58, 57, 61], "900 K": [65, 65, 64, 68]}, "c": {"300 K": [28, 28, 26, 14], "600 K": [31, 30, 29, 17], "900 K": [35, 35, 33, 21]}}, "undoped_seebeck_coefficient_microvolt_per_K": {"300 K": -13, "600 K": -30, "900 K": -37}, "undoped_seebeck_coefficient_with_scattering_by_density_of_states_microvolt_per_K": {"300 K": -5, "600 K": -9, "900 K": -12}, "undoped_seebeck_coefficient_by_axis_microvolt_per_K": {"a": {"300 K": -6, "600 K": -17, "900 K": -18}, "c": {"300 K": -40, "600 K": -80, "900 K": -105}}, "undoped_conductivity_over_relaxation_time_1e18_per_ohm_m_s": {"300 K": 46, "600 K": 49, "900 K": 55}, "undoped_conductivity_over_relaxation_time_by_axis_1e18_per_ohm_m_s": {"a": {"300 K": 55, "600 K": 58, "900 K": 65}, "c": {"300 K": 28, "600 K": 31, "900 K": 35}}, "undoped_carriers_of_each_sign_per_cm3": {"300 K": 3.6e+20, "600 K": 4.3e+20, "900 K": 5.4e+20}, "fermi_level_below_the_valence_band_top_eV": {"300 K": [0.14, 0.14, 0.15, 0.28], "600 K": [0.14, 0.14, 0.15, 0.28], "900 K": [0.15, 0.15, 0.16, 0.28]}, "conductivity_mass_in_electron_masses": {"300 K": [0.66, 0.66, 0.68, 0.79], "600 K": [0.71, 0.71, 0.72, 0.8], "900 K": [0.75, 0.75, 0.76, 0.82]}, "seebeck_mass_in_electron_masses": {"300 K": [1.2, 1.2, 1.2, 1.2], "600 K": [1.2, 1.2, 1.2, 1.2], "900 K": [1.2, 1.2, 1.2, 1.2]}, "highest_power_factor_over_relaxation_time_1e10_W_per_m_K2_s": {"300 K": 0.68, "600 K": 2.1, "900 K": 2.2}, "doping_at_that_power_factor_per_cm3": {"300 K": 1e+21, "600 K": 1e+21, "900 K": 1e+21}, "seebeck_coefficient_at_that_power_factor_microvolt_per_K": {"300 K": 13, "600 K": 21, "900 K": 21}, "overlap_of_these_bands_eV": 0.3}, "ground_state": {"method": "r²SCAN+rVV10", "program": "dft", "energy_above_hull_meV_per_atom": 102, "magnetic_order": "none"}, "notes_on_the_results": {"notes": ["The undoped crystal's own electrons and holes change the coefficient by 10 μV/K or more up to 10²¹ per cm³ at 300 K, up to 10²¹ at 600 K and up to 10²¹ at 900 K, and the second set's often at heavier doping and lower temperature too. Those values, of which some even have their sign reversed, hang on the overlap, and on giving electrons and holes the same relaxation time. r²SCAN can close a real gap. HSE06 gives these bands no gap.", "The bands have an overlap of 0.30 eV, against an overlap of 0.49 eV without spin–orbit coupling. A narrow gap or an overlap can change much with the method, and these results with it.", "Within 0.3 eV of their top, the valence bands have maxima at Γ (one valley), at a point near k = (0.04, 0.04, 1.5) (one valley, in one spin–orbit branch, 0.01 eV lower) and at a point near k = (0, 0.03, 1.36) (one valley, in one spin–orbit branch, 0.28 eV lower). Here k is in the reciprocal axes of the conventional cell. Valleys with a barrier of under 15 meV between them count as one. Where the coupling parts the spins, a valley that is named for a point may lie beside it.", "If the real crystal has a gap, even HSE06 may leave it too narrow or closed, since the structure was relaxed without one, which can move the bonds that set it.", "The undoped values hang on the overlap, and the coefficient above all on the assumption that electrons and holes have the same relaxation time.", "The highest power factor is sought among the dopings of 10¹⁷ to 10²¹ per cm³ that give the coefficient the carriers' own sign, and leave the Fermi level within 0.5 eV of the overlap. At 300, 600 and 900 K it is still rising at one of those limits. At 300, 600 and 900 K its coefficient is under 100 μV/K in size, so the carriers' own conduction of heat would leave a poor thermoelectric."]}, "run_times": {"this_property": ["r²SCAN single point, 2 runs (4 atoms): 5 s (108 k-points) and 30 s (2,048 k-points) on 4 vCPUs (Intel Xeon).", "r²SCAN single point with band energies, 3 runs (4 atoms, 500 k-points): from 12 s (bands at 31 k-points) to 25 s (bands at 38 k-points) on 4 vCPUs (Intel Xeon), summing to 57 s.", "r²SCAN single point with band energies (4 atoms, 500 k-points, bands at 740 k-points): 21 s on 16 vCPUs (Intel Xeon).", "r²SCAN+SOC single point with band energies, 4 runs (4 atoms, 500 k-points): from 7 s (bands at 48 k-points) to 35 s (bands at 261 k-points) on 16 vCPUs, summing to 61 s.", "BoltzTraP2, band interpolation and Boltzmann transport (4 atoms, 8 bands, 699 irreducible k-points): 32 s on 4 vCPUs (AMD EPYC).", "BoltzTraP2, band interpolation and search for valleys (4 atoms, 8 bands, 699 irreducible k-points): 31 s on 4 vCPUs (AMD EPYC).", "Together these used 32 vCPU-minutes."]}}